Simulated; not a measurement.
{"film": "Mo3Si", "face": "Mo₃Si(110)", "precursor": "MoBr4", "co_reactants": ["SiH2I2"], "about": "A calculated cycle of thermal atomic layer deposition (ALD), in growth on one face of the film itself, so it says nothing of nucleation on another material. Its values are calculated, and use a measurement only where they say so. The precursor and the process may never have been tried, and volatility wasn't calculated. * marks an adsorbed species, (g) a gas and (s) a solid. Formulas show which atoms are joined, and no multiple bonds.", "caveat": "In rev-vdW-DF2's tests of this slab with Cl, CO and an adatom, a finer k-mesh than the energies' moved an energy of adsorption by up to 0.008 eV (0.5%), a wider cell (where the site was the same) by 0.005 eV (0.3%), and more held layers by 0.05 eV (3.1%), where the percentages are of those energies' mean size.", "series": ["Thermal ALD on Mo₃Si(110) with SiH2I2, in which the metal's precursor changes", "Thermal ALD on Mo₃Si(110) from MoBr4, in which the co-reactant changes", "Thermal ALD from MoBr4 and SiH2I2, in which the film or its face changes"], "conditions": "MoBr4 at 10 Pa for 2 s, then SiH2I2 at 100 Pa for 10 s, each followed by 5 s in vacuum.", "method": {"slab": "The slab was cut from the crystal at rev-vdW-DF2's lattice (a = 4.891 Å), and is 6.7 Å thick, with its lowest 44% of atoms held and Si outermost. In rev-vdW-DF2 it had the lowest surface energy of 15 endings of 5 low-index faces that aren't polar, each in its smallest cell, at chemical potentials midway between those of the film's equilibria with its two neighbouring solids.", "dft": "Plane-wave PAW DFT in our DFT code. Each adsorbed fragment and each step was calculated alone on a slab about 11 to 14 Å wide. Learned potentials proposed poses and paths, and rev-vdW-DF2 gave the structures and the adsorbates' harmonic vibrations. r²SCAN+rVV10, optB88-vdW and RPBE are single points on those. optB88-vdW is close kin to rev-vdW-DF2, so their agreement shows little. RPBE has no dispersion, and can leave a molecule unbound on those structures, which acts as a false barrier to its landing, so its kinetics means little for bulky precursors.", "network": "The steps were listed by rule: the loss of each ligand, the scissions of small fragments, chosen transfers of H and of ligands, and the ways to volatile products. A step outside that list may be faster. A metal complex or silane that any of our cycles doses is taken only in the pose in which it lands, even where a step makes it on the face. Some have a form that is lower by 0.2 to about 2 eV, so such a step can be far too slow.", "rates": "Harmonic transition-state theory, on the adsorbates' own modes less a saddle's lowest, with those under 50 cm⁻¹ raised to that, and ideal gases with their full entropy. There's no tunnelling, and equivalent paths count once. Diffusion and a molecule's landing in its adsorbed state are assumed to have no barrier. An atom joins or leaves a solid, with no barrier, as a bare adatom. On a flat face a lone one usually lies well above the solid, so the last ligand may leave more easily at a real step or island. A metal atom can also do so with one of the face's O, as at a kink, and in a further run with one halogen. Either can give etching, which may or may not be real. Where DFT's layers of a compound film's own elements, or of Al or Zn, gather into islands, atoms also pass straight between those and the solids, which can speed etching as well as growth, though a step's values are a lone adatom's. Other atoms first have to leave theirs.", "simulation": "Our own mean-field rate equations, with 15 sites a nm² and nothing fitted to measurements, ran from the clean face for up to 100 cycles. Residues can go on building up for thousands, so even a growth that isn't marked as still changing may later fall, or stop. By-products never return, one with a metal, Si or B but no C or H leaves no faster than its vapour pressure in that functional allows (where it isn't also a reactant, and the calculated solids and 100 Pa of O2 can make it up; RPBE's is often many powers of ten above the others', and can give false etching), and the face keeps its structure. In a cycle, residues stay on top and block the face, and a solid that their chemical potentials favour is only noted. The precursor was also run by itself, on the steps that all its cycles on this face share, and once more with its metal's carbides, nitrides, oxides and phosphides free to grow and one atomic layer of the film within reach. Any carbon of its own can also become graphite, with no barrier, in a third such run, and in no other. In those three its own O, and its N except on a nitride, are crowded as its other fragments are. No other solid has a surface of its own, so the model can miss the growth of an oxide that ends a real window. The cycles ended sooner only where they repeated exactly, or were very slow to integrate. Any others are marked as still changing if their deposit varied by over 5% plus 0.005 atoms a nm² in the last 30, unless they swing. A swing's mean can depend on the time steps. The metal and each calculated compound of the film's two elements can grow, with no barrier to nucleation or to mixing, though a bare metal atom reaches a compound only through its pure solid, and one atomic layer of the earlier film can react in each cycle, or in the whole of a reactant's run by itself. Many windows rest on that depth. Si or B that nothing takes up stays adsorbed, so its dose limits itself by assumption. Bare foreign adatoms that are under 1e-20 a site name no solid, unless the face also holds islands of them, or bare carbon chains.", "crowding": "A fragment's binding weakens as in DFT's layers of it, or of one with the same two or more atoms other than H, and steeply beyond the densest, which a small cell can make too sharp for a large ligand. Any other, and NH3, is raised by the layer's spreading pressure times its van der Waals footprint, and if it's volatile by at most its binding. Any attraction in DFT's layers is left out, unless single atoms gather into islands. A gas with a calculated vapour pressure counts as volatile above 1e-4 Pa, a sharp switch that can itself start or stop the growth. Only this cycle's own layers lend their curves, so another cycle on this face may crowd the same fragment differently. A molecule that may lie on top of the layer takes almost no room, so one that evaporates slowly can pile up past a layer. A metal complex's saddle is raised as its reactants are, and any other by the mean of its two sides. There are no hydrogen bonds between unlike species, so NH3 and H2O are hindered too much. In 5678 of our rev-vdW-DF2 calculations of a fragment or a saddle in a layer of another, made after this rule was chosen, the mean rise was 0.52 eV, and 0.80 eV by this rule, whose mean error was 0.50 eV (77% of the rises' mean size). 40% of those layers were of O, CO, Cl or F, and 75% on pure metals. A full layer can jam, since a step's products need their whole size in it, which can give a false lack of growth. Growth can be very sensitive to those sizes: making one residue 7% smaller cut one cycle's a hundredfold, and giving fragments that differ only in H their own sizes, in place of one, moved some onsets by over 200 K, in several functionals alike. The model also assumes that H crowds only H, that bare metal atoms crowd only each other, that a co-reactant's own O, N, halogen, Si, B, Al or Zn species crowd only each other (but for O beside a halide or oxide precursor), and that all the rest crowd each other. In DFT's layers those groups do crowd each other. The assumption stands in for a real layer's defects and for reactions on top of it, so the groups' amounts can add up to more than a real face holds. One further run has a single group."}, "checks_against_measurements": ["This model missed our pass mark against published processes (70% of each outcome right, and temperatures within 50 K, better than guessing their median and 75% in order). So did an earlier version, whose cases guided its changes. It ran at its own doses, on flat faces, and is fitted to no case, but wasn't built blind to any. Growth counted, self-limited or not, at any temperature that the paper tried, unless one foreign solid stayed favoured. The figures are rev-vdW-DF2's. Its new cases are too few for a pass. Of 6 processes that grew the metal, it grew it in 3, but all of those are just old cases with one more dose. In 6 that grew an oxide or a nitride, it grew no metal, but nothing else either. For 7 precursors, its temperatures of decomposition were a mean 219 K from the published ones (42% of the absolute temperature; +162 K with its sign), or 120 K (23%; +40 K) if their carbon can become graphite, against 85 K for guessing their median. Many of the published ones are only upper bounds, and one is disputed. On the old cases, which are no test of the changes, it grew the metal in 19 of the 24 that did (RPBE in 4, and rev-vdW-DF2 in 2 if every adsorbate crowds every other), and wrongly in 3 of the 11 that didn't. It was off by 78 K (16%; +58 K) in 18 lowest reported temperatures of growth, against 47 K for guessing, and by 267 K (50%; +255 K) in 8 of decomposition, or 126 K (24%; +37 K) with graphite, against 86 K. Temperatures outside 50 to 650 °C count as those ends, and without graphite 9 of the 15 precursors didn't decompose below 650 °C. Most of the processes that grew the metal burn the ligands of Ru, Rh or Ir, and none confirms the model's growth from a chloride, or of a silicide or an aluminide.", "Against the tabulated enthalpies of 26 whole reactions of 12 precursors (halides, carbonyls and RuO₄), for each molecule of precursor, the mean absolute error was 1.57 eV (47% of the mean size) in rev-vdW-DF2, 1.59 (47%) in r²SCAN+rVV10, 1.94 (57%) in optB88-vdW and 1.76 (52%) in RPBE. Every one was too far uphill in every method, so the methods' spread doesn't show this error. VASP repeated three of them in all but RPBE, and was a further 0.05 to 0.36 eV uphill (2% to 13% of the error). In rev-vdW-DF2, 93 differences between them of over 0.3 eV (5.1 on average) were 15% off, and 95% had the right sign. So rev-vdW-DF2 missed our pass mark (0.5 eV and 15%). For 3 that burn two precursors' ligands, the mean absolute error was 5.53 eV (8.9% of the mean size) in rev-vdW-DF2, 4.46 (7.1%) in r²SCAN+rVV10, 5.67 (9.1%) in optB88-vdW and 4.88 (7.8%) in RPBE. So rev-vdW-DF2 missed our pass mark (the same).", "Against 15 barriers of small molecules on Ru, Rh, Ir and NiAl, derived from measurements (three are those of functionals that match molecular beams, one of them RPBE), the mean absolute error was 0.41 eV (46% of the mean size) in rev-vdW-DF2, 0.50 (55%) in r²SCAN+rVV10, 0.35 (39%) in optB88-vdW and 0.16 (18%) in RPBE. On average rev-vdW-DF2 put the 7 from the gas 0.56 eV (77%) too low, the 5 splittings on the surface 0.29 eV (31%) too low and the 3 recombinations 0.28 eV (22%) too high. In rev-vdW-DF2, 29 differences between them of over 0.2 eV (0.87 on average) were 58% off, and 86% had the right sign. So rev-vdW-DF2 missed our pass mark (0.2 eV and 25%, with differences under 50% off and 85% right in sign). RPBE met it. Trends between faces are barely tested. No measured case had a halogen, a precursor or a large ligand, or was on Mo or a silicide.", "Against 9 binding energies of H, O and small molecules on Ru, Rh and Ir, derived from measurements, the mean absolute error was 0.33 eV (29% of the mean size) in rev-vdW-DF2, 0.49 (43%) in r²SCAN+rVV10, 0.33 (29%) in optB88-vdW and 0.29 (25%) in RPBE. In rev-vdW-DF2, all of them were too strong. RPBE's error is mostly that of NH₃ and two alkanes, which it binds too weakly or not at all. In rev-vdW-DF2, 7 differences between them of over 0.2 eV (0.61 on average) were 25% off, and 100% had the right sign. So rev-vdW-DF2 missed our pass mark (0.2 eV and 25%, with differences under 50% off and 85% right in sign). Trends between faces are barely tested. No measured case had a halogen, a precursor or a large ligand, or was on Mo or a compound."], "this_network": {"fragments": 48, "steps": {"with a saddle": 57, "with no saddle on their lowest proposed path": 3, "with an estimated top": 5, "dropped, since a fragment of theirs falls apart by itself": 2, "left out for want of a value": 1}, "layers": 7, "left_out": ["SiBr* + H* → HBr* + Si*"]}, "how_steps_are_given": "Each functional's list is the reaction energy and the barrier (electronic, in eV), and log10 of the rate constant per second at 200, 300 and 400 °C. All are for the bare face, and count from reactants that lie apart, so crowding changes them. A rate is the constant times each reactant's coverage, and a landing's is for one site at its dose's pressure. The bonds and the prefactor are rev-vdW-DF2's, and the prefactor goes with the electronic barrier at 300 °C. The lists of fastest steps rank only scissions, chosen transfers and desorption, and not additions or most other reverse steps, which may be faster.", "cycle": {"simulation": "rev-vdW-DF2's at 225 °C", "outcome": "self-limited growth, off the film's composition; a dose converts or removes nearly all of the main solid within reach, so the amounts may depend on that assumed depth", "its last cycle's balance for each Mo atom, to two figures, without traces but with side reactions, which an endless supply of gas can make huge": "MoBr4(g) + 30 SiH2I2(g) → MoSi2(s) + 0.36 SiBr4(g) + 0.065 SiBr2I2(g) + 0.79 SiBrI3(g) + 2.8 SiI4(g) + 0.83 SiBr2(g) + 24 SiI2(g) + 30 H2(g)", "doubt": "For its gases to leave at 225 °C, the model's crowding has to weaken their binding: SiI2's by at least 1.1 eV. On a real face they may stay, or react in another way.", "route": "One closed route along that cycle's net flows, for one unit of MoSi2. Others run beside it, so its net reaction needn't be the balance.", "net": {"reaction": "MoBr4(g) + 8 SiH2I2(g) → MoSi2(s) + 4 SiI4(g) + 2 SiBr2(g) + 8 H2(g)", "electronic energy, and free energy at 200, 300 and 400 °C with each gas at 1 bar, in eV": {"rev-vdW-DF2": [-1.41, -3.69, -4.1, -4.52], "r²SCAN+rVV10": [-0.29, -2.57, -2.98, -3.4], "optB88-vdW": [-0.77, -3.05, -3.46, -3.88], "RPBE": [-0.1, -2.38, -2.79, -3.21]}, "agreement": "The functionals agree on the sign at 300 °C, where they differ by up to 1.31 eV, or 39% of its mean size.", "by_other_methods": {"about": "Enthalpy at 298 K, partly from measurement. The gases and the solid's free atoms are in each method, in Gaussians, with rev-vdW-DF2's vibrations. The atoms condense by their elements' measured enthalpies of sublimation (CRC Handbook, 2000), and a compound forms from its elements in rev-vdW-DF2. It has no spin–orbit coupling, whose lowering of a heavy atom would put deposition further downhill. No rate or simulation uses it. Against the tabulated enthalpies of 12 reductions of gaseous halides and oxides by H₂, the mean absolute error was 0.46 eV (20% of the mean size) in ωB97M-V, 0.55 (23%) in ωB97M(2) and 0.35 (15%) in CCSD(T). So ωB97M-V missed our pass mark (0.5 eV and 15%). On the 26 reactions by which the slabs' methods were checked, the mean absolute error was 0.72 eV (21% of the mean size) in ωB97M-V, 0.85 (25%) in ωB97M(2) and 0.32 (9.4%) in CCSD(T). On the 3 that burn ligands, the mean absolute error was 1.68 eV (2.7% of the mean size) in ωB97M-V, 1.68 (2.7%) in ωB97M(2) and 0.32 (2.1%) in CCSD(T) (on the 1 that gave a value). No scored case had Rh or Ir.", "enthalpy_at_25_°C_eV": {"CCSD(T)": -2.06, "ωB97M-V": -1.98, "ωB97M(2)": -1.66}}}, "doses": [{"dose": "MoBr4", "sum": "MoBr4(g) + 13/5 Si* → 1/5 Mo5Si3(s) + 2 SiBr2(g)", "steps": [{"step": "MoBr4(g) → MoBr4*", "rev-vdW-DF2": [-3.6, 0.0, 3.6, 3.6, 3.5], "r²SCAN+rVV10": [-3.33, 0.0, 3.6, 3.6, 3.5], "optB88-vdW": [-3.52, 0.0, 3.6, 3.6, 3.5], "RPBE": [-1.73, 0.0, 3.6, 3.6, 3.5]}, {"step": "MoBr4* → MoBr3* + Br*, with no saddle by assumption", "note": "Many starts of MoBr4* fell apart as they relaxed on the learned potential PET-MAD, so the simulation lets it split and rejoin with no saddle, beside any path that has one. DFT didn't test that.", "reaction_energy_eV": {"rev-vdW-DF2": -0.58, "r²SCAN+rVV10": -0.58, "optB88-vdW": -0.52, "RPBE": -0.5}}, {"step": "MoBr3* → MoBr2* + Br*", "rev-vdW-DF2": [0.01, 0.18, 10.6, 10.9, 11.1], "r²SCAN+rVV10": [0.03, 0.22, 10.1, 10.5, 10.8], "optB88-vdW": [0.02, 0.16, 10.8, 11.1, 11.3], "RPBE": [-0.09, 0.12, 11.2, 11.4, 11.6], "bonds_at_the_saddle": "Mo–Br 4.12 Å", "log10_prefactor": 12.5}, {"step": "MoBr2* → MoBr* + Br*", "rev-vdW-DF2": [0.3, 0.4, 8.6, 9.3, 9.9], "r²SCAN+rVV10": [0.32, 0.45, 8.0, 8.9, 9.4], "optB88-vdW": [0.3, 0.37, 8.8, 9.5, 10.0], "RPBE": [0.06, 0.22, 10.4, 10.9, 11.2], "bonds_at_the_saddle": "Mo–Br 3.88 Å", "log10_prefactor": 12.8}, {"step": "MoBr* → Mo* + Br*", "rev-vdW-DF2": [0.85, 0.85, 3.4, 5.0, 6.1], "r²SCAN+rVV10": [0.94, 0.96, 2.2, 4.0, 5.3], "optB88-vdW": [0.87, 0.87, 3.2, 4.9, 6.0], "RPBE": [1.0, 1.03, 1.5, 3.4, 4.8], "bonds_at_the_saddle": "Mo–Br 4.01 Å", "log10_prefactor": 12.5}, {"step": "Mo* → Mo(s)", "reaction_energy_eV": {"rev-vdW-DF2": -1.19, "r²SCAN+rVV10": -1.27, "optB88-vdW": -1.19, "RPBE": -1.09}}, {"step": "1/2 Mo(s) + Si* → 1/2 MoSi2(s)", "times": "2", "reaction_energy_eV": {"rev-vdW-DF2": -0.33, "r²SCAN+rVV10": -0.4, "optB88-vdW": -0.3, "RPBE": -0.4}}, {"step": "5/7 MoSi2(s) → 1/7 Mo5Si3(s) + Si*", "times": "7/5", "reaction_energy_eV": {"rev-vdW-DF2": 0.2, "r²SCAN+rVV10": 0.25, "optB88-vdW": 0.17, "RPBE": 0.26}}, {"step": "Br* + Si* → SiBr*", "times": "2", "rev-vdW-DF2": [0.27, 0.46, 7.4, 8.3, 8.9], "r²SCAN+rVV10": [0.21, 0.51, 6.9, 7.9, 8.5], "optB88-vdW": [0.2, 0.42, 7.8, 8.6, 9.2], "RPBE": [-0.01, 0.41, 7.9, 8.7, 9.2], "bonds_at_the_saddle": "Si–Br 2.46 Å", "log10_prefactor": 12.3}, {"step": "SiBr* + Br* → SiBr2*", "times": "2", "rev-vdW-DF2": [0.09, 0.34, 9.1, 9.7, 10.2], "r²SCAN+rVV10": [0.12, 0.45, 7.9, 8.8, 9.4], "optB88-vdW": [0.05, 0.31, 9.5, 10.0, 10.4], "RPBE": [0.13, 0.42, 8.2, 9.0, 9.6], "bonds_at_the_saddle": "Br–Si 2.94 Å", "log10_prefactor": 12.7}, {"step": "SiBr2* → SiBr2(g)", "times": "2", "rev-vdW-DF2": [2.52, 2.52, -8.6, -4.1, -1.0], "r²SCAN+rVV10": [2.8, 2.8, -11.6, -6.6, -3.2], "optB88-vdW": [2.47, 2.47, -8.1, -3.7, -0.7], "RPBE": [1.73, 1.73, -0.3, 2.7, 4.8], "log10_prefactor": 18.0}]}, {"dose": "SiH2I2", "sum": "1/5 Mo5Si3(s) + 8 SiH2I2(g) → MoSi2(s) + 4 SiI4(g) + 8 H2(g) + 13/5 Si*", "steps": [{"step": "SiH2I2(g) → SiH2I2*", "times": "8", "rev-vdW-DF2": [-1.87, 0.0, 4.7, 4.6, 4.6], "r²SCAN+rVV10": [-1.96, 0.0, 4.7, 4.6, 4.6], "optB88-vdW": [-1.75, 0.0, 4.7, 4.6, 4.6], "RPBE": [-0.91, 0.0, 4.7, 4.6, 4.6]}, {"step": "SiH2I2* → SiHI2* + H*, with no saddle by assumption", "times": "8", "note": "Many starts of SiH2I2* fell apart as they relaxed on the learned potential PET-MAD, so the simulation lets it split and rejoin with no saddle, beside any path that has one. DFT didn't test that.", "reaction_energy_eV": {"rev-vdW-DF2": -0.21, "r²SCAN+rVV10": -0.08, "optB88-vdW": -0.24, "RPBE": 0.09}}, {"step": "SiHI2* → SiI2* + H*", "times": "4", "rev-vdW-DF2": [0.18, 0.62, 6.8, 7.9, 8.6], "r²SCAN+rVV10": [0.27, 0.54, 7.6, 8.6, 9.2], "optB88-vdW": [0.28, 0.69, 6.1, 7.3, 8.1], "RPBE": [0.33, 0.47, 8.4, 9.2, 9.8], "bonds_at_the_saddle": "Si–H 1.85 Å", "log10_prefactor": 13.4}, {"step": "SiHI2* → SiHI* + I*", "times": "4", "rev-vdW-DF2": [-0.04, 0.2, 10.7, 11.1, 11.3], "r²SCAN+rVV10": [-0.07, 0.22, 10.5, 10.9, 11.2], "optB88-vdW": [-0.02, 0.21, 10.6, 11.0, 11.3], "RPBE": [-0.07, 0.23, 10.4, 10.8, 11.1], "bonds_at_the_saddle": "Si–I 3.30 Å", "log10_prefactor": 12.8}, {"step": "SiHI* → SiI* + H*", "times": "4", "rev-vdW-DF2": [0.24, 0.24, 10.1, 10.6, 11.0], "r²SCAN+rVV10": [0.15, 0.15, 11.1, 11.5, 11.7], "optB88-vdW": [0.33, 0.33, 9.2, 9.9, 10.3], "RPBE": [0.08, 0.08, 11.8, 12.0, 12.2], "bonds_at_the_saddle": "Si–H 2.36 Å", "log10_prefactor": 12.8}, {"step": "SiI* → Si* + I*", "times": "4", "rev-vdW-DF2": [-0.41, 0.15, 10.8, 11.1, 11.3], "r²SCAN+rVV10": [-0.35, 0.16, 10.8, 11.1, 11.3], "optB88-vdW": [-0.34, 0.23, 10.0, 10.4, 10.7], "RPBE": [-0.11, 0.28, 9.4, 10.0, 10.3], "bonds_at_the_saddle": "Si–I 2.52 Å", "log10_prefactor": 12.5}, {"step": "SiI2* + I* → SiI3*", "times": "4", "rev-vdW-DF2": [0.14, 0.3, 9.0, 9.5, 9.9], "r²SCAN+rVV10": [0.03, 0.21, 9.9, 10.3, 10.6], "optB88-vdW": [0.1, 0.27, 9.3, 9.8, 10.2], "RPBE": [-0.05, 0.13, 10.8, 11.0, 11.2], "bonds_at_the_saddle": "Si–I 3.35 Å", "log10_prefactor": 12.2}, {"step": "SiI3* + I* → SiI4*, with no saddle by assumption", "times": "4", "note": "Many starts of SiI4* fell apart as they relaxed on the learned potential PET-MAD, so the simulation lets it split and rejoin with no saddle, beside any path that has one. DFT didn't test that.", "reaction_energy_eV": {"rev-vdW-DF2": 0.56, "r²SCAN+rVV10": 0.56, "optB88-vdW": 0.56, "RPBE": 0.63}}, {"step": "SiI4* → SiI4(g)", "times": "4", "rev-vdW-DF2": [2.56, 2.56, -9.3, -4.7, -1.6], "r²SCAN+rVV10": [2.46, 2.46, -8.3, -3.9, -0.9], "optB88-vdW": [2.56, 2.56, -9.3, -4.8, -1.6], "RPBE": [0.92, 0.92, 8.1, 9.7, 10.7], "log10_prefactor": 17.7}, {"step": "1/7 Mo5Si3(s) + Si* → 5/7 MoSi2(s)", "times": "7/5", "reaction_energy_eV": {"rev-vdW-DF2": -0.2, "r²SCAN+rVV10": -0.25, "optB88-vdW": -0.17, "RPBE": -0.26}}, {"step": "2 H* → H2*", "times": "8", "rev-vdW-DF2": [-0.2, 0.04, 13.0, 13.1, 13.1], "r²SCAN+rVV10": [-0.16, 0.1, 13.0, 13.1, 13.1], "optB88-vdW": [-0.27, 0.0, 13.0, 13.1, 13.1], "RPBE": [-0.3, 0.0, 13.0, 13.1, 13.1], "bonds_at_the_saddle": "H–H 1.39 Å", "log10_prefactor": 13.4}, {"step": "H2* → H2(g)", "times": "8", "rev-vdW-DF2": [0.38, 0.38, 11.6, 12.2, 12.5], "r²SCAN+rVV10": [0.45, 0.45, 10.9, 11.5, 12.0], "optB88-vdW": [0.32, 0.32, 12.2, 12.6, 12.9], "RPBE": [0.16, 0.16, 13.0, 13.1, 13.1], "log10_prefactor": 15.5}]}]}, "competing_reactions": {"fastest_steps_of_each_reactant_and_ligand": {"MoBr4*": [{"step": "MoBr4* → MoBr3* + Br*, with no saddle by assumption", "values": "as above"}, {"step": "MoBr4* → MoBr3* + Br*", "rev-vdW-DF2": [-0.58, 0.17, 11.0, 11.3, 11.6], "r²SCAN+rVV10": [-0.58, 0.17, 11.0, 11.3, 11.5], "optB88-vdW": [-0.52, 0.23, 10.4, 10.8, 11.1], "RPBE": [-0.5, 0.31, 9.5, 10.0, 10.4], "bonds_at_the_saddle": "Mo–Br 2.91 Å", "log10_prefactor": 12.8}, {"step": "MoBr4* + Si* → MoBr3* + SiBr*", "rev-vdW-DF2": [-0.31, 0.48, 7.5, 8.5, 9.1], "r²SCAN+rVV10": [-0.37, 0.53, 7.1, 8.1, 8.8], "optB88-vdW": [-0.32, 0.45, 7.9, 8.8, 9.4], "RPBE": [-0.51, 0.42, 8.2, 9.0, 9.6], "bonds_at_the_saddle": "Mo–Br 3.81 Å, Br–Si 2.80 Å", "log10_prefactor": 12.7}, {"step": "MoBr4* → MoBr4(g)", "rev-vdW-DF2": [3.6, 3.6, -18.9, -12.4, -7.8], "r²SCAN+rVV10": [3.33, 3.33, -16.0, -10.0, -5.8], "optB88-vdW": [3.52, 3.52, -18.0, -11.7, -7.2], "RPBE": [1.73, 1.73, 1.1, 4.1, 6.2], "log10_prefactor": 19.3}], "SiH2I2*": [{"step": "SiH2I2* → SiHI2* + H*, with no saddle by assumption", "values": "as above"}, {"step": "SiH2I2* → SiHI2* + H*", "rev-vdW-DF2": [-0.21, 0.1, 12.4, 12.6, 12.7], "r²SCAN+rVV10": [-0.08, 0.14, 12.0, 12.2, 12.4], "optB88-vdW": [-0.24, 0.1, 12.4, 12.6, 12.7], "RPBE": [0.09, 0.1, 12.1, 12.4, 12.6], "bonds_at_the_saddle": "Si–H 2.18 Å", "log10_prefactor": 13.5}, {"step": "SiH2I2* → SiH2I* + I*", "rev-vdW-DF2": [-0.24, 0.15, 11.1, 11.3, 11.5], "r²SCAN+rVV10": [-0.08, 0.14, 11.2, 11.4, 11.6], "optB88-vdW": [-0.37, 0.16, 10.9, 11.2, 11.4], "RPBE": [-0.06, 0.19, 10.6, 11.0, 11.2], "bonds_at_the_saddle": "Si–I 2.93 Å", "log10_prefactor": 12.6}, {"step": "SiH2I2* → SiH2I2(g)", "rev-vdW-DF2": [1.87, 1.87, -2.1, 1.3, 3.6], "r²SCAN+rVV10": [1.96, 1.96, -3.1, 0.4, 2.9], "optB88-vdW": [1.75, 1.75, -0.8, 2.4, 4.5], "RPBE": [0.91, 0.91, 8.2, 9.8, 10.8], "log10_prefactor": 17.7}]}, "the_precursor_alone": {"about": "One dose and purge of the precursor on the clean face at 400 °C, in rev-vdW-DF2's simulation.", "gases_given_off_less_taken_up_per_nm2": {"MoBr4(g)": -6.1, "SiBr4(g)": 3.8, "Br2(g)": 1.0, "MoBr3(g)": 0.0093, "Br(g)": 0.0078}, "left_on_each_nm2": {"Br*": 3.0, "MoBr3*": 1.3, "MoBr2*": 0.17}, "doubt": "For its gases to leave at 400 °C, the model's crowding has to weaken their binding: Br2's by at least 1.2 eV. On a real face they may stay, or react in another way.", "one_of_its_routes": "MoBr4(g) → MoBr3* + Br*", "steps": [{"step": "MoBr4(g) → MoBr4*", "values": "as above"}, {"step": "MoBr4* → MoBr3* + Br*, with no saddle by assumption", "values": "as above"}]}, "by_thermodynamics": {"about": "Each reactant's most favourable overall reaction by itself or with the film, whatever its rate, among the calculated solids and this network's gases, by rev-vdW-DF2's free energy at 300 °C.", "MoBr4": {"reaction": "1/5 Mo3Si(s) + MoBr4(g) → 8/5 MoBr2(s) + 1/5 SiBr4(g)", "electronic energy, and free energy at 200, 300 and 400 °C with each gas at 1 bar, in eV": {"rev-vdW-DF2": [-2.24, -1.24, -1.04, -0.85], "r²SCAN+rVV10": [-2.16, -1.15, -0.96, -0.76], "optB88-vdW": [-2.36, -1.35, -1.16, -0.96], "RPBE": [-0.94, 0.06, 0.26, 0.45]}, "agreement": "The functionals disagree on the sign at 300 °C, where they differ by up to 1.42 eV, or 166% of its mean size."}, "SiH2I2": {"reaction": "2 Mo3Si(s) + SiH2I2(g) → Mo5Si3(s) + MoI2(s) + H2(g)", "electronic energy, and free energy at 200, 300 and 400 °C with each gas at 1 bar, in eV": {"rev-vdW-DF2": [-1.28, -0.95, -0.88, -0.82], "r²SCAN+rVV10": [-1.36, -1.03, -0.96, -0.9], "optB88-vdW": [-1.31, -0.98, -0.91, -0.85], "RPBE": [-0.46, -0.13, -0.06, 0.0]}, "agreement": "The functionals agree on the sign at 300 °C, where they differ by up to 0.90 eV, or 128% of its mean size."}}, "decomposition_in_the_gas": {"method": "Single points in Gaussian bases in our DFT code, on PBE0-D3(BJ) structures, for the single steps that a search with the learned potential OrbMol-v2 found likeliest. Saddles have transition-state theory's rates, and bonds that break without one a ceiling, from rejoining at every collision. The rates are for 10 Pa of the vapour in 100 Pa of N2, and are forward ones alone, so less is lost where the products rejoin. Surfaces, chains and routes of several steps aren't counted, and can be far faster. Against 5 measured rates of silanes' and aluminium alkyls' eliminations at high pressure, the rates were off by a mean factor of 18.1 in ωB97M-V, 19.8 in PBE0-D3(BJ) and 86.0 in r²SCAN-D4. As free-energy barriers, in ωB97M-V, 8 differences between them of over 0.2 eV (0.68 on average) were 29% off, and 100% had the right sign. So ωB97M-V missed our pass mark (tenfold, with differences under 50% off and 85% right in sign). No transition metal's rate was checked, nor the slowing at low pressure. These rates aren't in the simulation.", "MoBr4": {"fastest_at_400_°C": "MoBr4 → MoBr3 + Br", "log10 of a ceiling on the calculated channels' forward rate per second at 200, 300 and 400 °C": {"ωB97M-V": [-12.1, -7.7, -4.7], "PBE0-D3(BJ)": [-14.4, -9.6, -6.3], "r²SCAN-D4": [-16.7, -11.4, -7.8], "ωB97M(2)": [-14.8, -9.8, -6.5], "CCSD(T)": [-13.7, -9.0, -5.8]}}, "SiH2I2": {"fastest_at_400_°C": "SiH2I2 → SiHI + HI", "log10 of the calculated channels' forward rate per second at 200, 300 and 400 °C": {"ωB97M-V": [-13.2, -8.7, -5.7], "PBE0-D3(BJ)": [-14.2, -9.5, -6.2], "r²SCAN-D4": [-14.1, -9.3, -6.1], "ωB97M(2)": [-13.8, -9.3, -6.1], "CCSD(T)": [-13.5, -9.0, -5.8]}}}}, "simulated_growth": {"about": "Simulated every 25 °C. Growth is the metal's atoms a nm² in the last cycle, and counts from 0.15. It's unlimited, as in chemical vapour deposition, if it's over 30 or if a dose of the precursor by itself still deposits over a quarter as much after 200 to 1,900 s of it, on the shared steps, which lack any traps or routes that this cycle's add. That deposit may then still be changing, by tenfold or more. What one reactant deposits otherwise is named at about that share, and etching is a net loss of the metal. Such rates assume an endless supply of gas. Self-limited growth needn't be saturated, since the cycle may clear the residues that stop a reactant by itself. A window is where growth is self-limited, the metal's share of the deposit is within 9 at.% of the film's, the precursor doesn't go on depositing with its residues, and no foreign solid is named. One is named only if it's favoured at the end of every dose (in unlimited growth, of the precursor's), among the elements and the incomplete set of compounds, nearly all binary, that were calculated. The face also has to hold over one atom a nm² of each of its foreign elements, even if only in whole ligands, so a solid may be favoured within a window too. Of several, the one that gains most for each of its atoms is named, though another may be more stable. All four functionals put every checked deposition from a halide, a carbonyl or RuO4 too far uphill, by about half of its enthalpy's mean size, so a lack of growth, or etching, may be false even where they agree.", "doubt": "Any metal from the precursor by itself grows at this compound face's rates, though it would soon cover the face, so such growth may be false. MoBr3 leaves as fast as its vapour pressure in the model allows at 400 °C in r²SCAN+rVV10. That rate is an upper bound, and the pressure can be several powers of ten off, so any etching, onset or end of growth there is unsure. In rev-vdW-DF2 at 225 to 400 °C a dose converts or removes nearly all of the main solid in the one layer within reach, so with a deeper reach it might go on.", "rev-vdW-DF2": {"°C": [100, 150, 200, 250, 300, 350, 400], "Mo in a cycle": [4.9, 5.8, 8.1, 14, 19, 20, 20], "Si in a cycle": [9.8, 12, 16, 29, 38, 41, 40], "Mo from the precursor alone": [0.0095, 0, 0.0078, 0, 0.013, 0.091, 0.5]}, "r²SCAN+rVV10": {"outcomes": {"50 °C": "no growth of Mo3Si", "75 to 275 °C": "self-limited growth, off the film's composition", "300 to 650 °C": "self-limited growth, off the film's composition; a dose converts or removes nearly all of the main solid within reach, so the amounts may depend on that assumed depth"}, "°C": [100, 150, 200, 250, 300, 350, 400], "Mo in a cycle": [1.8, 2.5, 4.8, 6.6, 15, 20, 23], "Si in a cycle": [3.6, 5.1, 9.6, 13, 29, 40, 46], "Mo from the precursor alone": [0, 0, 0, 0.0055, 0, 0, -0.011], "at_50_°C_where_the_cycles_give_no_growth": {"left_on_each_nm2": {"SiI*": 5.6, "Si*": 2.3, "MoBr2*": 2.2, "MoBr3*": 0.8}, "most_limiting_step": "MoBr* → Mo* + Br*, in the dose and purge of SiH2I2. Its barrier on the bare face is 0.96 eV. Made ten times faster both ways, it raises the growth a few cycles later from 0.023 to 0.051, the most of 17 tried that pile up no residue. Over the last 20 of 200 more cycles the mean growth is 0.045 with that haste, and 0.029 without. It makes a bare adatom, which real growth may not need."}}, "optB88-vdW": {"outcomes": {"50 to 175 °C": "self-limited growth, off the film's composition", "200 to 550 °C": "self-limited growth, off the film's composition; a dose converts or removes nearly all of the main solid within reach, so the amounts may depend on that assumed depth", "575 to 650 °C": "unlimited growth, off the film's composition; a dose converts or removes nearly all of the main solid within reach, so the amounts may depend on that assumed depth"}, "°C": [100, 150, 200, 250, 300, 350, 400], "Mo in a cycle": [4.7, 6.1, 10, 13, 18, 19, 19], "Si in a cycle": [9.4, 12, 20, 26, 37, 38, 37], "Mo from the precursor alone": [0.013, 0.0063, 0.0054, 0, 0, 0.011, 0.073]}, "RPBE": {"outcomes": {"50 °C": "no growth of Mo3Si", "75 to 150 °C": "self-limited growth, off the film's composition", "175 to 475 °C": "self-limited growth, off the film's composition; a dose converts or removes nearly all of the main solid within reach, so the amounts may depend on that assumed depth", "500 to 650 °C": "etching; a dose converts or removes nearly all of the main solid within reach, so the amounts may depend on that assumed depth"}, "°C": [100, 150, 200, 250, 300, 350, 400], "Mo in a cycle": [2.5, 5.1, 6.4, 7.3, 7.2, 6.7, 6.1], "Si in a cycle": [5.0, 10, 13, 14, 14, 13, 12], "Mo from the precursor alone": [0.028, 0, 0, 0, -0.038, "etches all within reach", "etches all within reach"], "at_50_°C_where_the_cycles_give_no_growth": {"left_on_each_nm2": {"MoBr*": 5.2, "SiI*": 3.9, "SiBr*": 1.6, "Si*": 1.5}, "most_limiting_step": "MoBr* → Mo* + Br*, in the dose and purge of SiH2I2. Its barrier on the bare face is 1.03 eV. Made ten times faster both ways, it raises the growth a few cycles later from 0.031 to 0.29, the most of 15 tried that pile up no residue. Over the last 20 of 200 more cycles the mean growth is 0.29 with that haste, and 0.031 without. It makes a bare adatom, which real growth may not need."}}, "rev-vdW-DF2, if every adsorbate crowds every other": {"50 to 225 °C": "self-limited growth, off the film's composition", "250 to 475 °C": "self-limited growth, off the film's composition; a dose converts or removes nearly all of the main solid within reach, so the amounts may depend on that assumed depth", "500 to 625 °C": "unlimited growth, off the film's composition; a dose converts or removes nearly all of the main solid within reach, so the amounts may depend on that assumed depth", "650 °C": "unlimited growth, off the film's composition"}, "rev-vdW-DF2, if a metal atom can join or leave the film with one halogen, as at a kink": {"50 to 75 °C": "self-limited growth, off the film's composition", "100 to 475 °C": "self-limited growth, off the film's composition; a dose converts or removes nearly all of the main solid within reach, so the amounts may depend on that assumed depth", "500 to 650 °C": "unlimited growth, off the film's composition; a dose converts or removes nearly all of the main solid within reach, so the amounts may depend on that assumed depth"}}, "one_simulated_cycle": {"about": "Cycle 3 of rev-vdW-DF2's simulation at 225 °C, on each nm². Only the largest amounts are given.", "doses": [{"dose": "MoBr4", "gases_given_off_less_taken_up": {"MoBr4(g)": -12, "SiBr2(g)": 9.9, "SiBr4(g)": 4.3}, "left_after_its_purge": {"SiBr3*": 3.1, "MoBr3*": 2.0, "Br*": 1.7}, "change_in_solids": {"MoSi2(s)": -5.0, "Mo5Si3(s)": 2.3, "Mo3Si(s)": 1.2}}, {"dose": "SiH2I2", "gases_given_off_less_taken_up": {"SiH2I2(g)": -370, "H2(g)": 370, "SiI2(g)": 280, "SiI4(g)": 34, "SiBrI3(g)": 9.4, "SiBr2I2(g)": 0.78, "SiH2Br2(g)": 0.024}, "left_after_its_purge": {"Si*": 15, "Br*": 5.9}, "change_in_solids": {"MoSi2(s)": 17, "Mo5Si3(s)": -2.3, "Mo3Si(s)": -1.2}}]}, "simulated_window_up_to_400_°C": {"rev-vdW-DF2": "none", "r²SCAN+rVV10": "none", "optB88-vdW": "none", "RPBE": "none", "agreement": "No functional has one.", "rev-vdW-DF2, if every adsorbate crowds every other": "none", "rev-vdW-DF2, if the steps whose tops weren't found have no barrier": "none", "rev-vdW-DF2, if a metal atom can join or leave the film with one halogen, as at a kink": "none", "self-limited growth, without the window's other conditions": {"rev-vdW-DF2": "50 to 400 °C", "r²SCAN+rVV10": "75 to 400 °C", "optB88-vdW": "50 to 400 °C", "RPBE": "75 to 400 °C"}}}